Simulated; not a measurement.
{"formula": "Ag2Cu2TiS4", "space_group": "I-42m", "property": "second-order optical susceptibility", "method": {"name": "r²SCAN perturbation theory to third order, for the electrons at low frequency with the ions held", "program": "The DFT code, with our own scripts for the figures over directions", "known_error": "In our tests on 17 crystals with gaps over 1.5 eV in r²SCAN, a main entry was typically 15% from the one measured with infrared light and at worst 3 times it, in NaNO₂, and small entries were far rougher."}, "notes": ["The response has local fields but no excitons, and keeps r²SCAN's own gap, which is about 1.8 eV on its k-mesh, though a mesh can miss the band edges.", "d is half of χ⁽²⁾, in Voigt's notation with x, y and z along a, b and c. Symmetry, and Kleinman's at low frequency, gives the entries that aren't listed, and all change sign in the inverted crystal.", "A powder's d is Kurtz and Perry's root mean square over orientations, which ignores phase matching. The largest d is a size, without its sign.", "Copper's filled 3d levels lie too high in r²SCAN, which often makes the gap far too narrow, so the electrons' response may be several times too large.", "The remaining notes are on the crystal's structure and ground state.", "r²SCAN puts Cu's and Ag's filled d levels too high, so such a compound's gap is typically 0.6 to 1.1 eV too narrow, and can close."], "structure": {"cell": {"a": 5.528, "c": 11.691}, "sites": [["Ag", "4e", 0, 0, 0.2545], ["Cu", "4c", 0, 0.5, 0], ["Ti", "2a", 0, 0, 0], ["S", "8i", 0.2453, 0.2453, 0.107]], "relaxed_in": "r²SCAN", "starting_structure": "a calculated one, made by putting other elements into a structure from the Materials Project or the Crystallography Open Database and relaxing it with the learned potential PET-OMat"}, "values": {"powder_d_pm_per_V": 35.4, "largest_d_with_pump_and_harmonic_polarised_alike_pm_per_V": 48.4, "light_polarised_for_that_d": "at θ = 55° from z and φ = 45° from x", "d_pm_per_V": {"d14": 41.9}, "refractive_indices_for_light_polarised": {"across c": 2.732, "along c": 2.659}, "miller_ratio_pm_per_V": 0.139}, "ground_state": {"method": "r²SCAN", "program": "dft", "energy_above_hull_meV_per_atom": 0, "magnetic_order": "none"}, "notes_on_the_results": {"notes": ["Miller's ratio is the powder's d over the cube of the mean linear susceptibility. The run bounds its own numerical error at 0.01 pm/V in an entry of d."]}, "run_times": {"this_property": ["r²SCAN DFPT Raman tensors and χ⁽²⁾ with their ground state (9 atoms, 4×4×4 k-mesh, 6×6×6 k-mesh for the density and further k-points of its own for the field's response): 37 s on 16 vCPUs (AMD EPYC)."]}}